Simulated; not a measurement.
{"property": "how strain changes a hop's barrier", "host": "rock-salt MgO", "formula": "MgO", "defect": "Ca on a site of Mg paired with a vacancy of Mg", "symbol": "Ca_Mg–v_Mg", "method": "Plane-wave PAW DFT, in a supercell of 160 sites with one k-point away from Γ, Gaussian smearing of 0.01 eV and no symmetry, at 0 K and without vibrations, dispersion or spin–orbit coupling. The starts are the lowest form and the highest saddle of the lowest path for long-range travel that a search with elastic bands had found in r²SCAN, without strain and with an older build. That path keeps the vacancy within 4.3 Å of the guest. r²SCAN relaxed the atoms to 0.005 eV/Å without strain, and to 0.01 at each strain of the series. The saddle, to twice those forces, came from a minimum-mode search that tested its curvature and order once but not its ends, and was mostly followed by relaxations across that mode and our own Newton steps along it. HSE06 and PBEsol each moved the atoms again, without strain. Each method has its own lattice and elastic constants, and its cutoff's middle is 570 eV in r²SCAN, 510 eV in HSE06 and 510 eV in PBEsol. Each relaxed cell was searched for lower electronic states. A strained one starts from the unstrained structure and magnetic order, so another form may come lower under strain. Dipoles come from the stress less the perfect supercell's, averaged over the defect's own symmetry. Charged formation energies have Kumagai and Oba's correction, with r²SCAN's static permittivity and its slope in the strain. Their dipoles take the band edge's own slope, in place of the program's estimated offset. A barrier is a plain difference of energies.", "known_error": "This kind missed its check against measurements. The main methods missed five measured migration volumes, all small, by 93% of their mean size on average. Only one was in a host with a gap, germanium, where r²SCAN has the right sign but over twice the size. No saddle's anisotropy was checked. A migration volume can depend on the supercell's size, mostly in oxides and Ge. In r²SCAN a larger supercell changed 13 of 77 migration volumes by over 10% and 0.5 Å³, with a median of 19% among those. Ten of them were among the 32 in oxides, and two among the five in Ge.", "definitions": "Strain and stress are positive in tension. The conventional cell's a lies along x and its b in the plane of x and y, and tensors are listed as xx, yy, zz, yz, xz and xy. The elastic dipole is minus the formation energy's slope in the strain, with the atoms' chemical potentials fixed. The relaxation volume is that energy's slope in the pressure, where 1 Å³ is 6.24 meV/GPa. It's the crystal's change of volume at a fixed number of sites. An atom's listed neighbours are only its nearest, and may leave out bonds that are over about a tenth longer. So these volumes and the series leave out the new site that a vacancy's atom may take elsewhere, which its formation volume and enthalpy would include. A charged defect's values depend on where its electrons go, and have the Fermi level tied to the valence band's top unless they name the conduction band. Where a strain splits either edge, dipoles and slopes take its mean. The barrier is the saddle's energy over the lowest form's, which needn't lie beside it, and leaves out the defect's formation. The migration dipole is the saddle's less the mean over the lowest form's orientations, and a positive migration volume means that pressure raises the barrier. Under biaxial strain the crystal is a film on the named plane with a free face, and under uniaxial stress a bar along the named direction with free sides, both by linear elasticity. Slopes are for the printed orientation under each equivalent plane or direction. The series takes at each sign the one that lowers the energy most, as if the defect could turn, and does so for the form and the saddle separately, so it gives the easiest copy of this hop, which needn't be enough for long-range travel. The barrier's slopes hold only while a strain splits the lowest form's orientations by less than kT.", "notes": ["This charge needn't be the stable one at a given Fermi level.", "The series changes the barrier by more than the margin at which the search met another saddle on this path. No such rival was strained, so at the larger strains this needn't be the barrier to travel."], "host_crystal": {"space_group": "Fm-3m", "a_b_c_Å": {"r²SCAN": [4.204, 4.204, 4.204], "HSE06": [4.202, 4.202, 4.202], "PBEsol": [4.215, 4.215, 4.215]}, "volume_per_atom_Å3": {"r²SCAN": 9.29, "HSE06": 9.27, "PBEsol": 9.36}, "bulk_modulus_GPa": {"r²SCAN": 167, "HSE06": 167, "PBEsol": 157}, "elastic_constants_in_r²SCAN_GPa": {"C11": 310, "C12": 95, "C44": 157}, "band_gap_eV": {"r²SCAN": 5.69, "HSE06": 6.55, "PBEsol": 4.62}, "gap_under_pressure_meV_per_GPa": {"r²SCAN": 61.2, "HSE06": 64.5, "PBEsol": 61.0}}, "lowest_form": {"charge": -2, "net_spin_μB": 0, "structure_in_r²SCAN": {"point_group_within_0.1_Å": "mm2", "in_words": "One Ca has 6 O at 2.17 to 2.29 Å and 11 Mg at 2.91 to 3.10 Å, and lies on a site of Mg, which in the perfect crystal has 6 neighbours at a mean 2.10 Å. A site of Mg, which in the perfect crystal has 6 neighbours at a mean 2.10 Å, is empty, with 6 O at 2.24 to 2.28 Å from its middle.", "nearest_atoms_Å": ["Ca -1.01 -1.01 0.00", "O 1.15 -1.27 0.00", "O -1.27 1.15 0.00", "O -1.09 -1.09 -2.21", "O -1.09 -1.09 2.21", "O 1.00 1.00 2.24", "O 1.00 1.00 -2.24", "O 3.26 1.01 0.00", "O 1.01 3.26 0.00", "O -1.10 -3.30 0.00", "O -3.30 -1.10 0.00", "Mg -1.04 1.04 2.07", "Mg 1.04 -1.04 -2.07", "Mg -1.04 1.04 -2.07", "Mg 1.04 -1.04 2.07", "Mg -3.24 1.04 0.00", "Mg 1.04 -3.24 0.00", "Mg -3.20 -1.08 2.11", "Mg -1.08 -3.21 -2.12", "Mg -3.20 -1.09 -2.12"]}, "Bader_charges_and_volumes_in_r²SCAN": "Ca +1.47 e and 9.9 Å³; the perfect host's Mg +1.74 e and 4.4 Å³; the perfect host's O -1.74 e and 14.1 Å³", "elastic_dipole_eV": {"r²SCAN": [14.3, 14.3, 14.1, 0.0, 0.0, -2.0], "HSE06": [14.8, 14.8, 14.6, 0.0, 0.0, -2.0], "PBEsol": [12.9, 12.9, 12.7, 0.0, 0.0, -1.7]}, "relaxation_volume_Å3": {"r²SCAN": 13.7, "HSE06": 14.2, "PBEsol": 13.0}, "relaxation_volume_with_the_Fermi_level_at_the_conduction_band_Å3": {"r²SCAN": -5.9, "HSE06": -6.5, "PBEsol": -6.5}}, "saddle": {"charge": -2, "net_spin_μB": 0, "structure_in_r²SCAN": {"point_group_within_0.1_Å": "mmm", "in_words": "One Ca lies between the sites, with 2 O at 2.00 Å, 4 O at 2.54 to 2.55 Å and 4 Mg at 2.68 Å. A site of Mg, which in the perfect crystal has 6 neighbours at a mean 2.10 Å, is empty, with 4 O at 2.12 to 2.24 Å and 2 O at 2.49 Å from its middle. A site of Mg, which in the perfect crystal has 6 neighbours at a mean 2.10 Å, is empty, with 4 O at 2.12 to 2.24 Å and 2 O at 2.49 to 2.50 Å from its middle. The host's other largest moves are O by 0.52 Å and O by 0.51 Å.", "nearest_atoms_Å": ["Ca 0.00 0.00 0.00", "O -1.41 1.42 0.00", "O 1.41 -1.42 0.00", "O 0.99 0.99 -2.12", "O -0.99 -0.99 2.12", "O 0.99 0.99 2.12", "O -0.99 -0.99 -2.12", "O -3.28 -1.03 0.00", "O 3.28 1.03 0.00", "O -1.03 -3.29 0.00", "O 1.03 3.29 0.00", "Mg 1.12 -1.13 2.15", "Mg -1.13 1.13 2.15", "Mg 1.13 -1.13 -2.15", "Mg -1.12 1.13 -2.15"]}, "Bader_charges_and_volumes_in_r²SCAN": "Ca +1.48 e and 11.1 Å³", "elastic_dipole_eV": {"r²SCAN": [20.8, 20.8, 10.4, 0.0, 0.0, -13.5], "HSE06": [21.2, 21.2, 11.2, 0.0, 0.0, -13.3], "PBEsol": [19.2, 19.2, 9.3, 0.0, 0.0, -12.5]}, "relaxation_volume_Å3": {"r²SCAN": 16.6, "HSE06": 17.2, "PBEsol": 16.2}, "relaxation_volume_with_the_Fermi_level_at_the_conduction_band_Å3": {"r²SCAN": -3.0, "HSE06": -3.5, "PBEsol": -3.4}}, "hop": {"largest_moves_between_its_ends": "Ca by (1.9, 1.9, 0.0) Å", "barrier_eV": {"r²SCAN": 2.35, "HSE06": 2.32, "PBEsol": 2.26}, "migration_dipole_eV": {"r²SCAN": [6.5, 6.5, -3.8, 0.0, 0.0, -13.5], "HSE06": [6.5, 6.5, -3.5, 0.0, 0.0, -13.3], "PBEsol": [6.4, 6.4, -3.5, 0.0, 0.0, -12.5]}, "migration_volume_Å3": {"r²SCAN": 3.0, "HSE06": 3.0, "PBEsol": 3.2}, "slopes_of_the_barrier": {"meV_per_%_of_biaxial_strain": {"(0 0 1)": {"r²SCAN": -154, "HSE06": -152, "PBEsol": -149}, "(0 1 0), (1 0 0)": {"r²SCAN": 13, "HSE06": 12, "PBEsol": 10}}, "meV_per_%_of_strain_under_uniaxial_stress": {"[1 1 0]": {"r²SCAN": 69, "HSE06": 66, "PBEsol": 63}, "[1 -1 0]": {"r²SCAN": -215, "HSE06": -212, "PBEsol": -203}, "[1 0 -1], [0 1 1], [1 0 1], [0 1 -1]": {"r²SCAN": 6, "HSE06": 6, "PBEsol": 5}}}, "classical_rates_with_an_assumed_prefactor_of_1e13_per_s": {"at_400_°C": {"log10_of_hops_per_s": {"r²SCAN": -4.6, "HSE06": -4.4, "PBEsol": -3.9}, "factor_at_1_GPa_of_pressure": {"r²SCAN": 0.73, "HSE06": 0.72, "PBEsol": 0.71}, "range_of_the_methods_in_decades": 0.7}}}, "agreement_of_the_methods": "Each of the defect's volumes and slopes has 3 methods. Of the 9 that aren't close to zero, they agree on every sign, and their range is a median 8% of the largest size.", "series_in_r²SCAN": {"hydrostatic_pressure": {"volume_change_%": [-1.5, 0.0, 1.5], "pressure_GPa": [2.58, 0.0, -2.42], "lowest_form": {"mean_distance_from_Ca_to_its_6_nearest_O_Å": [2.216, 2.226, 2.237], "mean_distance_from_an_empty_site_of_Mg_to_its_neighbours_Å": [2.24, 2.256, 2.272]}, "saddle": {"mean_distance_from_Ca_to_its_2_nearest_O_Å": [1.994, 2.002, 2.01], "mean_distance_from_an_empty_site_of_Mg_to_its_neighbours_Å": [2.27, 2.284, 2.298]}, "barrier_eV": [2.396, 2.35, 2.304]}, "biaxial_strain_on_(0 0 1)_unless_another_is_named": {"strain_%": [-2.0, -1.0, 0.0, 1.0, 2.0], "stress_GPa": [-7.88, -3.7, 0.0, 3.26, 6.12], "volume_change_per_unit_strain": 1.39, "lowest_form": {"plane": ["(0 1 0)", "(0 1 0)", null, "(0 0 1)", "(0 0 1)"], "mean_distance_from_Ca_to_its_6_nearest_O_Å": [2.208, 2.217, 2.226, 2.237, 2.247], "mean_distance_from_an_empty_site_of_Mg_to_its_neighbours_Å": [2.226, 2.241, 2.256, 2.27, 2.284]}, "saddle": {"plane": ["(0 1 0)", "(0 1 0)", null, "(0 0 1)", "(0 0 1)"], "mean_distance_from_Ca_to_its_2_nearest_O_Å": [1.997, 1.999, 2.002, 2.017, 2.032], "mean_distance_from_an_empty_site_of_Mg_to_its_neighbours_Å": [2.258, 2.271, 2.284, 2.297, 2.308]}, "barrier_eV": [2.269, 2.323, 2.35, 2.2, 2.053]}, "uniaxial_stress_along_[1 1 0]_unless_another_is_named": {"strain_%": [-1.0, 0.0, 1.0], "stress_GPa": [-3.4, 0.0, 3.19], "volume_change_per_unit_strain": 0.66, "lowest_form": {"direction": ["[1 1 0]", null, "[1 -1 0]"], "mean_distance_from_Ca_to_its_6_nearest_O_Å": [2.223, 2.226, 2.233], "mean_distance_from_an_empty_site_of_Mg_to_its_neighbours_Å": [2.25, 2.256, 2.263]}, "saddle": {"direction": ["[1 1 0]", null, "[1 -1 0]"], "mean_distance_from_Ca_to_its_2_nearest_O_Å": [1.998, 2.002, 2.013], "mean_distance_from_an_empty_site_of_Mg_to_its_neighbours_Å": [2.278, 2.284, 2.289]}, "barrier_eV": [2.301, 2.35, 2.161]}}, "run_times": ["r²SCAN relaxation and search for lower states of the perfect supercell, in the DFT code (160 atoms): 104 s on 8 vCPUs (AMD EPYC).", "r²SCAN relaxation and search for lower states, in the DFT code (159 atoms): 162 s on 8 vCPUs (AMD EPYC 9755).", "r²SCAN relaxations and searches for lower states under strain of the perfect supercell, in the DFT code, 5 runs (160 atoms): 143 to 324 s each on 8 vCPUs (AMD EPYC).", "r²SCAN relaxations and searches for lower states under strain, in the DFT code (159 atoms): 1,156 s on 8 vCPUs (AMD EPYC 9755).", "r²SCAN saddle search and search for lower states, in the DFT code (159 atoms): 559 s on 8 vCPUs (AMD EPYC 9755).", "r²SCAN saddle searches and searches for lower states under strain, in the DFT code (159 atoms): 1,337 s on 8 vCPUs (AMD EPYC 9755).", "HSE06 relaxation and search for lower states of the perfect supercell, in the DFT code (160 atoms): 27 s on one H100.", "HSE06 relaxation and search for lower states, in the DFT code (159 atoms): 26 s on one H100.", "HSE06 saddle search and search for lower states, in the DFT code (159 atoms): 24 s on one H100.", "PBEsol relaxation and search for lower states of the perfect supercell, in the DFT code (160 atoms): 60 s on 8 vCPUs (AMD EPYC).", "PBEsol relaxation and search for lower states, in the DFT code (159 atoms): 111 s on 8 vCPUs (AMD EPYC 9755).", "PBEsol saddle search and search for lower states, in the DFT code (159 atoms): 120 s on 8 vCPUs (AMD EPYC 9755)."]}